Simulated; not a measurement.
{"formula": "Cu2CdGeTeSe3", "space_group": "Cm", "property": "Seebeck coefficient against doping and temperature", "of": {"carriers": "holes"}, "method": {"name": "Boltzmann equation at a constant relaxation time, on HSE06's bands with spin–orbit coupling, as our own script fitted them to its levels and r²SCAN's", "program": "The DFT code and BoltzTraP2 26.3.1", "known_error": "In our tests on five undoped semimetals at 300 K, it had the wrong sign in two, and missed the measured coefficients by 8 to 79 μV/K, while it gave another, Fe₂VAl, a false gap of about 1 eV. In later tests with the DFT code on ScAs and WSi₂, whose bands overlap by over 1 eV, it had the right signs, and missed their small coefficients by up to 7 μV/K. In our tests on 16 doped crystals with gaps under 1 eV in r²SCAN, it missed 66 measured coefficients by 20 μV/K in the median, and nine in ten by under 70."}, "notes": ["BoltzTraP2 interpolated the bands from 393 k-points that symmetry leaves distinct, and misses further points near the edges by about 1 meV.", "Each mass is that of one parabolic band with as many holes and the same conductivity or Seebeck coefficient. Those are of the holes alone, and count the undoped crystal's own among them.", "The values without an axis are for grains of all orientations side by side. In so low a symmetry the axes are the conductivity's principal ones, which are found anew at each doping and temperature.", "While one sign of carrier conducts, the coefficient depends on how the relaxation time changes with energy, and not on its length. The second set of values has scattering in proportion to the density of states, which in doped crystals missed measurements by more, nearly always falling short, and sometimes had the wrong sign.", "Doping only moves the Fermi level in the static crystal's bands, which is crude at 10²¹ per cm³. Phonon drag and polarons are left out, and whether the crystal can be so doped or so heated isn't calculated.", "The remaining notes are on the crystal's structure and ground state.", "The ground state's two gaps alone don't show whether spin–orbit coupling has inverted the bands.", "r²SCAN+rVV10 puts Cu's and Ag's filled d levels too high, so such a compound's gap is typically 0.6 to 1.1 eV too narrow, and can close."], "caution": "Some of these results are doubtful; see the notes after them.", "values": {"net_doping_per_cm3": [1e+18, 1e+19, 1e+20, 1e+21], "seebeck_coefficient_microvolt_per_K": {"300 K": [413, 229, 106, 43], "600 K": [554, 361, 195, 86], "900 K": [412, 442, 262, 122]}, "seebeck_coefficient_with_scattering_by_density_of_states_microvolt_per_K": {"300 K": [321, 143, 37, 5], "600 K": [435, 252, 98, 20], "900 K": [-294, 288, 152, 39]}, "seebeck_coefficient_by_axis_microvolt_per_K": {"best conducting": {"300 K": [403, 217, 101, 45], "600 K": [545, 353, 192, 89], "900 K": [458, 440, 262, 124]}, "second": {"300 K": [416, 235, 108, 38], "600 K": [556, 362, 192, 76], "900 K": [399, 436, 254, 110]}, "third": {"300 K": [441, 252, 114, 46], "600 K": [573, 379, 205, 91], "900 K": [336, 456, 274, 132]}}, "conductivity_over_relaxation_time_1e18_per_ohm_m_s": {"300 K": [0.062, 0.59, 4.5, 38], "600 K": [0.048, 0.48, 4.3, 36], "900 K": [0.054, 0.42, 4.0, 34]}, "conductivity_over_relaxation_time_by_axis_1e18_per_ohm_m_s": {"best conducting": {"300 K": [0.098, 0.91, 6.3, 52], "600 K": [0.07, 0.69, 6.0, 51], "900 K": [0.073, 0.59, 5.6, 48]}, "second": {"300 K": [0.06, 0.56, 4.7, 36], "600 K": [0.048, 0.48, 4.4, 34], "900 K": [0.054, 0.42, 4.0, 32]}, "third": {"300 K": [0.029, 0.29, 2.7, 25], "600 K": [0.027, 0.27, 2.6, 24], "900 K": [0.036, 0.26, 2.5, 23]}}, "undoped_seebeck_coefficient_microvolt_per_K": {"600 K": -403, "900 K": -266}, "undoped_seebeck_coefficient_with_scattering_by_density_of_states_microvolt_per_K": {"600 K": -600, "900 K": -395}, "undoped_seebeck_coefficient_by_axis_microvolt_per_K": {"best conducting": {"600 K": -310, "900 K": -206}, "second": {"600 K": -428, "900 K": -282}, "third": {"600 K": -492, "900 K": -326}}, "undoped_conductivity_over_relaxation_time_1e18_per_ohm_m_s": {"600 K": 0.0025, "900 K": 0.051}, "undoped_conductivity_over_relaxation_time_by_axis_1e18_per_ohm_m_s": {"best conducting": {"600 K": 0.0028, "900 K": 0.057}, "second": {"600 K": 0.0027, "900 K": 0.053}, "third": {"600 K": 0.0021, "900 K": 0.042}}, "undoped_carriers_of_each_sign_per_cm3": {"600 K": 9600000000000000.0, "900 K": 2.4e+17}, "fermi_level_below_the_valence_band_top_eV": {"300 K": [-0.06, 0.01, 0.11, 0.34], "600 K": [-0.19, -0.06, 0.08, 0.33], "900 K": [-0.35, -0.17, 0.02, 0.3]}, "conductivity_mass_in_electron_masses": {"300 K": [0.45, 0.48, 0.62, 0.75], "600 K": [0.58, 0.59, 0.65, 0.77], "900 K": [0.67, 0.67, 0.7, 0.82]}, "seebeck_mass_in_electron_masses": {"300 K": [0.53, 0.57, 0.83, 1.4], "600 K": [0.8, 0.82, 0.99, 1.5], "900 K": [1.1, 1.1, 1.2, 1.5]}, "highest_power_factor_over_relaxation_time_1e10_W_per_m_K2_s": {"300 K": 6.9, "600 K": 27, "900 K": 51}, "doping_at_that_power_factor_per_cm3": {"300 K": 1e+21, "600 K": 1e+21, "900 K": 1e+21}, "seebeck_coefficient_at_that_power_factor_microvolt_per_K": {"300 K": 43, "600 K": 86, "900 K": 122}, "with_a_coefficient_of_at_least_100_microvolt_per_K": {"highest_power_factor_over_relaxation_time_1e10_W_per_m_K2_s": {"300 K": 5.3, "600 K": 25}, "doping_at_that_power_factor_per_cm3": {"300 K": 1e+20, "600 K": 7e+20}, "seebeck_coefficient_at_that_power_factor_microvolt_per_K": {"300 K": 101, "600 K": 101}}, "gap_of_these_bands_eV": 0.72}, "structure": {"cell": {"a": 8.29, "b": 8.259, "c": 6.937, "beta": 125.91}, "sites": [["Cu", "4b", 0, 0.2365, 0], ["Cd", "2a", 0.4921, 0, 0.4749], ["Ge", "2a", 0.978, 0, 0.4824], ["Te", "2a", 0.3632, 0, 0.7678], ["Se", "2a", 0.8868, 0, 0.7536], ["Se", "4b", 0.3545, 0.2704, 0.2157]], "relaxed_in": "r²SCAN+rVV10", "starting_structure": "a calculated one from the Open Quantum Materials Database"}, "ground_state": {"method": "r²SCAN+rVV10", "program": "dft", "energy_above_hull_meV_per_atom": 17, "magnetic_order": "none"}, "notes_on_the_results": {"notes": ["The bands are r²SCAN's, corrected by a fit to HSE06's own levels at 50 k-points. Near the edges the fit misses a point that is left out of it by about 10 meV, on average.", "The bands have a gap of 0.72 eV, against a gap of 0.10 eV in r²SCAN with spin–orbit coupling. HSE06 was made self-consistent on a thin k-mesh, which can widen a narrow gap by about 0.05 eV.", "Within 0.3 eV of their top, the valence bands have maxima at Γ (one valley). Near the valence band's top the fit misses one of HSE06's own levels by 31 meV, so a valley there may be only the fit's, and the holes' masses and coefficients may be well off.", "The undoped crystal's own electrons and holes change the coefficient by 10 μV/K or more up to 10¹⁸ per cm³ at 900 K, and the second set's often at heavier doping and lower temperature too. Those values hang on the gap, and on giving electrons and holes the same relaxation time.", "The undoped values hang on the gap, and the coefficient above all on the assumption that electrons and holes have the same relaxation time. At 600 K they hold only for a perfect crystal, since a real one's defects can outnumber so few carriers. At 300 K the gap is too wide for the sums to give them.", "The highest power factor is sought among the dopings of 10¹⁷ to 10²¹ per cm³ that give the coefficient the carriers' own sign, and leave the Fermi level within 0.5 eV of the gap. At 300, 600 and 900 K it is still rising at one of those limits. At 300 and 600 K its coefficient is under 100 μV/K in size, so the carriers' own conduction of heat would leave a poor thermoelectric."]}, "run_times": {"this_property": ["r²SCAN single point, 2 runs (8 atoms): 12 s (60 k-points) and 26 s (200 k-points) on 4 vCPUs (AMD EPYC).", "r²SCAN single point with band energies (8 atoms, 128 k-points, bands at 172 k-points): 19 s on 16 vCPUs (AMD EPYC).", "r²SCAN single point with band energies (8 atoms, 128 k-points, bands at 15 k-points): 20 s on 4 vCPUs (AMD EPYC).", "r²SCAN+SOC single point with band energies, 9 runs (8 atoms, 100 k-points): from 23 s (bands at 7 k-points) to 57 s (bands at 81 k-points) on 16 vCPUs (AMD EPYC), summing to 5.7 min.", "Gaussian-process model of a hybrid's correction to the bands, 4 runs: 2 to 3 s each on 4 vCPUs (Intel Xeon), summing to 10 s.", "HSE06+SOC single point with band energies, 3 runs (8 atoms, 16 k-points, light settings): from 2.8 min (bands at 12 k-points) to 3.8 min (bands at 18 k-points) on 16 vCPUs (AMD EPYC), summing to 9.7 min.", "BoltzTraP2, band interpolation and Boltzmann transport (8 atoms, 8 bands, 393 irreducible k-points): 19 s on 4 vCPUs (Intel Xeon).", "BoltzTraP2, band interpolation and search for valleys (8 atoms, 8 bands, 393 irreducible k-points): 18 s on 4 vCPUs (Intel Xeon).", "Together these used 4.3 vCPU-hours."]}}